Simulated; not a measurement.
{"series": "Ions by the loss of Br from SnBrₙ, in the gas", "what_changes": "the number of Br ligands, n", "about": "These values are gathered from the members' own records, and the series may have further members that aren't given here. A pair of members is compared in the methods that have both. The methods disagree on it if two put it in opposite orders, each by more than any stated margin, and it's otherwise too close to tell if one is within that margin. Signs are counted likewise. A percentage is null where the mean size is within the margin. Agreement between methods doesn't show that they're right.", "quantities": [{"quantity": "the threshold at 0 K of dissociative attachment, with the electron on what is lost, in eV", "methods_and_checks": ["A threshold is the least energy that an electron has to bring for the parts at rest, with no barrier or resonance calculated, and a negative one means that the step gives out energy. Single points in PySCF, in a triple-zeta basis with diffuse functions (quadruple zeta for CCSD(T)), on ωB97X-D3(BJ) structures, with a shared spin–orbit shift and, unless the value is vertical, zero-point energy. A member may never have been made. Each ion has the lowest form that any start reached. Other isomers weren't searched for, and may lie lower. Thresholds of attachment aren't checked against measurements."], "members": [{"member": "e⁻ + SnBr → Sn + Br⁻", "note": "One determinant may give only part of the spin–orbit lowering of the free Sn, so thresholds that produce it may be too high.", "ωB97M-V": 0.05, "PBE0-D3(BJ)": 0.14, "r²SCAN-D4": 0.15, "B2GP-PLYP-D3(BJ)": 0.15, "CCSD(T)": 0.02}, {"member": "e⁻ + SnBr2 → SnBr + Br⁻", "ωB97M-V": 0.01, "PBE0-D3(BJ)": 0.1, "r²SCAN-D4": 0.09, "B2GP-PLYP-D3(BJ)": 0.13, "CCSD(T)": 0.03}, {"member": "e⁻ + SnBr3 → SnBr2 + Br⁻", "ωB97M-V": -1.85, "PBE0-D3(BJ)": -1.72, "r²SCAN-D4": -1.69, "B2GP-PLYP-D3(BJ)": -1.85, "CCSD(T)": -1.9}, {"member": "e⁻ + SnBr4 → SnBr3 + Br⁻", "ωB97M-V": -0.35, "PBE0-D3(BJ)": -0.36, "r²SCAN-D4": -0.44, "B2GP-PLYP-D3(BJ)": -0.31, "CCSD(T)": -0.29}], "agreement": {"margin": 0.05, "all methods": {"on_each_member's_sign": {"agree": 2, "disagree": 0, "too_close_to_tell": 2}, "on_each_pair's_order": {"agree": 5, "disagree": 0, "too_close_to_tell": 1}}, "PBE0-D3(BJ) against ωB97M-V": {"on_each_member's_sign": {"agree": 2, "disagree": 0, "too_close_to_tell": 2}, "on_each_pair's_order": {"agree": 5, "disagree": 0, "too_close_to_tell": 1}, "mean_difference": 0.075, "mean_absolute_difference_as_percent_of_the_mean_size": 14.2, "mean_absolute_difference_in_changes_between_members_as_percent_of_their_mean_size": 6.9}, "r²SCAN-D4 against ωB97M-V": {"on_each_member's_sign": {"agree": 2, "disagree": 0, "too_close_to_tell": 2}, "on_each_pair's_order": {"agree": 5, "disagree": 0, "too_close_to_tell": 1}, "mean_difference": 0.0625, "mean_absolute_difference_as_percent_of_the_mean_size": 19.0, "mean_absolute_difference_in_changes_between_members_as_percent_of_their_mean_size": 12.7}, "B2GP-PLYP-D3(BJ) against ωB97M-V": {"on_each_member's_sign": {"agree": 2, "disagree": 0, "too_close_to_tell": 2}, "on_each_pair's_order": {"agree": 5, "disagree": 0, "too_close_to_tell": 1}, "mean_difference": 0.065, "mean_absolute_difference_as_percent_of_the_mean_size": 11.5, "mean_absolute_difference_in_changes_between_members_as_percent_of_their_mean_size": 6.9}, "CCSD(T) against ωB97M-V": {"on_each_member's_sign": {"agree": 2, "disagree": 0, "too_close_to_tell": 2}, "on_each_pair's_order": {"agree": 5, "disagree": 0, "too_close_to_tell": 1}, "mean_difference": 0.0, "mean_absolute_difference_as_percent_of_the_mean_size": 7.1, "mean_absolute_difference_in_changes_between_members_as_percent_of_their_mean_size": 6.3}}}, {"quantity": "the threshold at 0 K of dissociative ionisation, in eV", "methods_and_checks": ["A threshold is the least energy that an electron has to bring for the parts at rest, with no barrier or resonance calculated, and a negative one means that the step gives out energy. Single points in PySCF, in a triple-zeta basis with diffuse functions (quadruple zeta for CCSD(T)), on ωB97X-D3(BJ) structures, with a shared spin–orbit shift and, unless the value is vertical, zero-point energy. A member may never have been made. Each ion has the lowest form that any start reached. Other isomers weren't searched for, and may lie lower. The check that follows covers only the members that are marked as within it. On 16 measured thresholds of dissociative ionisation (of halomethanes, three hydrides and three carbonyls), ωB97M-V is off by a mean of 0.25 eV (2.1%), which passes the limit of 3% that was set beforehand, as do its trends."], "members": [{"member": "e⁻ + SnBr → Sn⁺ + Br + 2 e⁻", "ωB97M-V": 10.32, "PBE0-D3(BJ)": 10.56, "r²SCAN-D4": 10.73, "B2GP-PLYP-D3(BJ)": 10.44, "CCSD(T)": 10.41}, {"member": "e⁻ + SnBr2 → SnBr⁺ + Br + 2 e⁻", "ωB97M-V": 10.34, "PBE0-D3(BJ)": 10.48, "r²SCAN-D4": 10.58, "B2GP-PLYP-D3(BJ)": 10.41, "CCSD(T)": 10.39}, {"member": "e⁻ + SnBr3 → SnBr2⁺ + Br + 2 e⁻", "ωB97M-V": 10.86, "PBE0-D3(BJ)": 10.92, "r²SCAN-D4": 11.0, "B2GP-PLYP-D3(BJ)": 10.87, "CCSD(T)": 10.89}, {"member": "e⁻ + SnBr4 → SnBr3⁺ + Br + 2 e⁻", "ωB97M-V": 11.14, "PBE0-D3(BJ)": 11.17, "r²SCAN-D4": 11.22, "B2GP-PLYP-D3(BJ)": 11.15, "CCSD(T)": 11.19}], "agreement": {"margin": 0.05, "all methods": {"on_each_member's_sign": {"agree": 4, "disagree": 0}, "on_each_pair's_order": {"agree": 5, "disagree": 0, "too_close_to_tell": 1}}, "PBE0-D3(BJ) against ωB97M-V": {"on_each_member's_sign": {"agree": 4, "disagree": 0}, "on_each_pair's_order": {"agree": 5, "disagree": 0, "too_close_to_tell": 1}, "mean_difference": 0.118, "mean_absolute_difference_as_percent_of_the_mean_size": 1.1, "mean_absolute_difference_in_changes_between_members_as_percent_of_their_mean_size": 23.8}, "r²SCAN-D4 against ωB97M-V": {"on_each_member's_sign": {"agree": 4, "disagree": 0}, "on_each_pair's_order": {"agree": 5, "disagree": 0, "too_close_to_tell": 1}, "mean_difference": 0.218, "mean_absolute_difference_as_percent_of_the_mean_size": 2.0, "mean_absolute_difference_in_changes_between_members_as_percent_of_their_mean_size": 36.6}, "B2GP-PLYP-D3(BJ) against ωB97M-V": {"on_each_member's_sign": {"agree": 4, "disagree": 0}, "on_each_pair's_order": {"agree": 5, "disagree": 0, "too_close_to_tell": 1}, "mean_difference": 0.0525, "mean_absolute_difference_as_percent_of_the_mean_size": 0.5, "mean_absolute_difference_in_changes_between_members_as_percent_of_their_mean_size": 13.1}, "CCSD(T) against ωB97M-V": {"on_each_member's_sign": {"agree": 4, "disagree": 0}, "on_each_pair's_order": {"agree": 5, "disagree": 0, "too_close_to_tell": 1}, "mean_difference": 0.055, "mean_absolute_difference_as_percent_of_the_mean_size": 0.5, "mean_absolute_difference_in_changes_between_members_as_percent_of_their_mean_size": 6.0}}}, {"quantity": "the threshold at 0 K of dissociative attachment, with the electron on what remains, in eV", "methods_and_checks": ["A threshold is the least energy that an electron has to bring for the parts at rest, with no barrier or resonance calculated, and a negative one means that the step gives out energy. Single points in PySCF, in a triple-zeta basis with diffuse functions (quadruple zeta for CCSD(T)), on ωB97X-D3(BJ) structures, with a shared spin–orbit shift and, unless the value is vertical, zero-point energy. A member may never have been made. Each ion has the lowest form that any start reached. Other isomers weren't searched for, and may lie lower. Thresholds of attachment aren't checked against measurements."], "members": [{"member": "e⁻ + SnBr → Sn⁻ + Br", "ωB97M-V": 2.17, "PBE0-D3(BJ)": 2.16, "r²SCAN-D4": 2.12, "B2GP-PLYP-D3(BJ)": 2.26, "CCSD(T)": 2.04}, {"member": "e⁻ + SnBr2 → SnBr⁻ + Br", "ωB97M-V": 1.87, "PBE0-D3(BJ)": 1.93, "r²SCAN-D4": 1.92, "B2GP-PLYP-D3(BJ)": 2.0, "CCSD(T)": 1.86}, {"member": "e⁻ + SnBr3 → SnBr2⁻ + Br", "ωB97M-V": -0.36, "PBE0-D3(BJ)": -0.19, "r²SCAN-D4": -0.13, "B2GP-PLYP-D3(BJ)": -0.29, "CCSD(T)": -0.36}, {"member": "e⁻ + SnBr4 → SnBr3⁻ + Br", "ωB97M-V": -1.13, "PBE0-D3(BJ)": -1.01, "r²SCAN-D4": -1.01, "B2GP-PLYP-D3(BJ)": -1.11, "CCSD(T)": -1.1}], "agreement": {"margin": 0.05, "all methods": {"on_each_member's_sign": {"agree": 4, "disagree": 0}, "on_each_pair's_order": {"agree": 6, "disagree": 0}}, "PBE0-D3(BJ) against ωB97M-V": {"on_each_member's_sign": {"agree": 4, "disagree": 0}, "on_each_pair's_order": {"agree": 6, "disagree": 0}, "mean_difference": 0.085, "mean_absolute_difference_as_percent_of_the_mean_size": 6.5, "mean_absolute_difference_in_changes_between_members_as_percent_of_their_mean_size": 4.9}, "r²SCAN-D4 against ωB97M-V": {"on_each_member's_sign": {"agree": 4, "disagree": 0}, "on_each_pair's_order": {"agree": 6, "disagree": 0}, "mean_difference": 0.0875, "mean_absolute_difference_as_percent_of_the_mean_size": 8.1, "mean_absolute_difference_in_changes_between_members_as_percent_of_their_mean_size": 7.5}, "B2GP-PLYP-D3(BJ) against ωB97M-V": {"on_each_member's_sign": {"agree": 4, "disagree": 0}, "on_each_pair's_order": {"agree": 6, "disagree": 0}, "mean_difference": 0.0775, "mean_absolute_difference_as_percent_of_the_mean_size": 5.6, "mean_absolute_difference_in_changes_between_members_as_percent_of_their_mean_size": 2.9}, "CCSD(T) against ωB97M-V": {"on_each_member's_sign": {"agree": 4, "disagree": 0}, "on_each_pair's_order": {"agree": 6, "disagree": 0}, "mean_difference": -0.0275, "mean_absolute_difference_as_percent_of_the_mean_size": 3.1, "mean_absolute_difference_in_changes_between_members_as_percent_of_their_mean_size": 4.0}}}]}